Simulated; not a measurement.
{"series": "The resistivity of foreign atoms between the sites of RhSi (B20)", "what_changes": "the foreign element", "about": "These values are gathered from the members' own records, and the series may have further members that aren't given here. A pair of members is compared in the methods that have both. The methods disagree on it if two put it in opposite orders, each by more than any stated margin, and it's otherwise too close to tell if one is within that margin. Signs are counted likewise. A percentage is null where the mean size is within the margin. Agreement between methods doesn't show that they're right.", "quantities": [{"quantity": "the added resistivity in the dilute limit, in µΩ·cm per at.%, as a mean over directions", "methods_and_checks": ["The cold residual resistivity of a lone relaxed defect, by plane-wave PAW DFT, with no spin–orbit coupling. This method passed its lab check on elemental metals. The main method differed from the measured residual resistivities of 67 solutes and vacancies, in 12 elemental metals, by 30% on average, where our limit for passing is 35%. The 6 vacancies were off by a factor of 1.6 on average (5 too high), and the 12 solutes in cobalt by a factor of 1.6 on average (11 too low). The worst was a magnetic solute, too low by a factor of 4.9 in r²SCAN, but within a quarter in three other functionals. The main method differed from 6 less certain values, among them Ru's only two, by a factor of 2.3 on average. We found no measurement for Rh, Ir or a compound."], "members": [{"member": "C", "note": "Defects add very much in this crystal, as they do in semimetals. The value is only the slope at vanishing concentration, with the pure, cold crystal's Fermi level. A whole at.% would shift and blur the bands, and may add far less, as it may at room temperature. The small cell's value is 39% higher, so the large one's may not have converged. In r²SCAN, PBEsol, RPBE and LAK the program warns that the defect's disturbance fills the supercell.", "r²SCAN": 248.0, "PBEsol": 253.0, "RPBE": 224.0, "LAK": 245.0}, {"member": "N", "note": "Defects add very much in this crystal, as they do in semimetals. The value is only the slope at vanishing concentration, with the pure, cold crystal's Fermi level. A whole at.% would shift and blur the bands, and may add far less, as it may at room temperature. The small cell's value is 28% lower, so the large one's may not have converged.", "r²SCAN": 449.0, "PBEsol": 429.0, "RPBE": 405.0, "LAK": 455.0}, {"member": "O", "note": "Defects add very much in this crystal, as they do in semimetals. The value is only the slope at vanishing concentration, with the pure, cold crystal's Fermi level. A whole at.% would shift and blur the bands, and may add far less, as it may at room temperature.", "r²SCAN": 572.0, "PBEsol": 567.0, "RPBE": 518.0, "LAK": 568.0}, {"member": "Cl between the sites, with one or more host atoms displaced", "note": "Defects add very much in this crystal, as they do in semimetals. The value is only the slope at vanishing concentration, with the pure, cold crystal's Fermi level. A whole at.% would shift and blur the bands, and may add far less, as it may at room temperature. The small cell's value is 30% higher, so the large one's may not have converged. A host atom has moved 1.42 Å from its site, so the method is less reliable for it. Its r²SCAN energy of formation is about 0.8 eV lower than in the small cell, and so may not have converged. In r²SCAN, PBEsol, RPBE and LAK the program warns that the defect's disturbance fills the supercell.", "r²SCAN": 632.0, "PBEsol": 608.0, "RPBE": 586.0, "LAK": 653.0}], "agreement": {"margin": 0.1, "all methods": {"on_each_member's_sign": {"agree": 4, "disagree": 0}, "on_each_pair's_order": {"agree": 6, "disagree": 0}}, "PBEsol against r²SCAN": {"on_each_member's_sign": {"agree": 4, "disagree": 0}, "on_each_pair's_order": {"agree": 6, "disagree": 0}, "mean_difference": -11.0, "mean_absolute_difference_as_percent_of_the_mean_size": 2.8, "mean_absolute_difference_in_changes_between_members_as_percent_of_their_mean_size": 8.0}, "RPBE against r²SCAN": {"on_each_member's_sign": {"agree": 4, "disagree": 0}, "on_each_pair's_order": {"agree": 6, "disagree": 0}, "mean_difference": -42.0, "mean_absolute_difference_as_percent_of_the_mean_size": 8.8, "mean_absolute_difference_in_changes_between_members_as_percent_of_their_mean_size": 7.2}, "LAK against r²SCAN": {"on_each_member's_sign": {"agree": 4, "disagree": 0}, "on_each_pair's_order": {"agree": 6, "disagree": 0}, "mean_difference": 5.0, "mean_absolute_difference_as_percent_of_the_mean_size": 1.8, "mean_absolute_difference_in_changes_between_members_as_percent_of_their_mean_size": 6.6}}}]}